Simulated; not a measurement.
{"formula": "Sc2NiCuGa4", "space_group": "Amm2", "property": "electric field gradients and quadrupole couplings", "method": {"name": "r²SCAN", "program": "our DFT code", "known_error": "In our tests on 74 crystals, 83 quadrupole couplings of various elements lay typically 10% from the measured ones, and within 25% four times in five, though small ones can be far off."}, "notes": ["The gradients are for atoms at rest. Vzz is the tensor's principal value of largest size. A coupling is the size of eQVzz/h, for the isotope's tabulated quadrupole moment Q (Stone, IAEA, INDC(NDS)-0833, 2021). A site's number counts its element's sites in the structure's order.", "The gradient at Ni is less sure than the known error says. In our repeats of gradients over 0.3 × 10²¹ V/m² that passed our other checks, our DFT code's and VASP's sizes differed by over a quarter at 17 of 48 sites of Ni and 12 of 44 of Ir, against 4% of all others."], "caution": "Some of these results are doubtful; see the notes after them.", "structure": {"cell": {"a": 6.37, "b": 4.07, "c": 9.568}, "sites": [["Sc", "2a", 0, 0, 0], ["Sc", "2b", 0.5, 0, 0.156], ["Ni", "2a", 0, 0, 0.2816], ["Cu", "2b", 0.5, 0, 0.8714], ["Ga", "4c", 0.1973, 0, 0.7103], ["Ga", "4c", 0.2972, 0, 0.4425]], "relaxed_in": "r²SCAN", "starting_structure": "a calculated one from the Open Quantum Materials Database"}, "values": {"sites": {"Sc1": {"Vzz_1e21_V_per_m2": 1.78, "asymmetry": 0.99, "isotope": "45Sc", "quadrupole_coupling_size_MHz": 9.47, "highest_NQR_line_MHz": 1.82}, "Sc2": {"Vzz_1e21_V_per_m2": -0.92, "asymmetry": 0.78, "isotope": "45Sc", "quadrupole_coupling_size_MHz": 4.87, "highest_NQR_line_MHz": 0.976}, "Ni": {"Vzz_1e21_V_per_m2": 3.35, "asymmetry": 0.8, "isotope": "61Ni", "quadrupole_coupling_size_MHz": 13.1, "highest_NQR_line_MHz": 7.24}, "Cu": {"Vzz_1e21_V_per_m2": 2.55, "asymmetry": 0.1, "Vzz_axis": "along a", "isotope": "63Cu", "quadrupole_coupling_size_MHz": 13.6, "highest_NQR_line_MHz": 6.81}, "Ga1": {"Vzz_1e21_V_per_m2": 5.76, "asymmetry": 0.25, "isotope": "69Ga", "quadrupole_coupling_size_MHz": 23.8, "highest_NQR_line_MHz": 12.0}, "Ga2": {"Vzz_1e21_V_per_m2": 3.53, "asymmetry": 0.38, "isotope": "69Ga", "quadrupole_coupling_size_MHz": 14.6, "highest_NQR_line_MHz": 7.47}}}, "ground_state": {"method": "r²SCAN", "program": "our DFT code", "energy_above_hull_meV_per_atom": 0, "magnetic_order": "none"}, "notes_on_the_results": {"notes": ["By Löwdin's projections, Cu's d orbitals hold 9.66 electrons, and dxy + dx²−y² − (dxz + dyz)/2 − dz² is +0.01, with z along the axis of Vzz. These counts move charge from anions to cations, so they compare only between sites with like neighbours, and to about 0.03 electron. A positive imbalance makes Vzz more positive, but uneven p orbitals, which aren't counted, often outweigh it.", "At Sc1, Sc2, Ni, Ga1 and Ga2, a coarser mesh of k-points may change the gradient by up to a quarter, or by 0.04 × 10²¹ V/m² where it is small.", "Where the asymmetry is near 1, Vzz's sign and axis say little."]}, "run_times": {"this_property": ["Our DFT code, r²SCAN single point with electric field gradients, 2 runs (8 atoms): 24 s (1,536 k-points) and 44 s (3,240 k-points) on 16 vCPUs (AMD EPYC).", "Our DFT code, r²SCAN single point (8 atoms, 800 k-points): 58 s on 4 vCPUs (AMD EPYC).", "Together these used 22 vCPU-minutes."]}}